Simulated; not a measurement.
{"formula": "Cu4SBr3", "space_group": "Pmn2_1", "property": "band gap", "method": {"name": "HSE06, without phonons or spin–orbit coupling", "program": "dft", "known_error": "In our tests HSE06 closed several narrow gaps, of up to 0.3 eV, and an optical one of 0.75 eV. A zero can also be false where the real crystal has a lower symmetry."}, "notes": ["The calculation keeps the crystal's symmetry, so it could miss a gap that needs orbitals or charges to order, or atoms to pair.", "The remaining notes are on the crystal's structure and ground state.", "r²SCAN binds monovalent Cu in halides too weakly against divalent Cu and the metal, by 0.3 to 0.5 eV for each Cu atom in our tests against measurement. So it makes the real CuCl, CuBr and CuI unstable, and halides with less Cu too stable."], "structure": {"cell": {"a": 7.794, "b": 6.771, "c": 6.499}, "sites": [["Cu", "2a", 0, 0.1358, 0], ["Cu", "2a", 0, 0.8379, 0.4491], ["Cu", "4b", 0.2251, 0.6833, 0.9934], ["S", "2a", 0, 0.8332, 0.1152], ["Br", "2a", 0, 0.1676, 0.6174], ["Br", "4b", 0.2492, 0.6646, 0.6145]], "relaxed_in": "r²SCAN", "starting_structure": "a calculated one from the Alexandria database"}, "values": {"band_gap_eV": 0.0}, "ground_state": {"method": "r²SCAN", "program": "dft", "energy_above_hull_meV_per_atom": 35, "band_gap_eV": 0.0, "magnetic_order": "none"}, "run_times": {"this_property": ["HSE06 single point with band energies (16 atoms, 54 k-points, bands at 9 k-points): 2.0 min on 16 vCPUs (Intel Xeon).", "HSE06 single point (16 atoms, 54 k-points): 57 s on 16 vCPUs (Intel Xeon).", "Together these used 47 vCPU-minutes."]}}